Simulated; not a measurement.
{"formula": "K2FeIO6", "space_group": "Fm-3m", "property": "relaxed structure and formation energy", "method": {"name": "r²SCAN", "program": "dft", "known_error": "On oxides and halides in our tests, it missed measured formation enthalpies by 0.07 eV per atom and volumes by 1% on average. Its competing phases and elements may have used any of our builds. Put on one zero, their energies agreed within 0.13 meV per atom in nine of ten, but about one magnetic run in fifty ended in another state."}, "notes": ["A learned potential took the relaxation's first steps, and DFT finished it. No distortion of lower symmetry was looked for, except any that an order of spins or orbitals brings, so the crystal may be unstable against one.", "The values with spin–orbit coupling rest on a further run, with no atom moved and the spins started along c. All the others leave it out.", "The hull is built from a list of measured and predicted phases of these elements, in the same method. Most of those were relaxed by a learned potential and then loosely by DFT, which in a few left the potential's cell as it was.", "In our tests the cohesive energies of 22 transition metals missed by 0.4 eV per atom on average, and a compound carries its elements' errors in proportion.", "Our list of phases has no other structure of this formula, so none was compared.", "Its gap is called direct or indirect in the zone of the magnetic cell, which is twice as large as the crystal's primitive cell and folds its bands.", "r²SCAN can choose the wrong magnetic order, or give one to a crystal that really has none."], "caution": "Some of these results are doubtful; see the notes after them.", "values": {"formation_energy_eV_per_atom": -1.197, "energy_above_hull_meV_per_atom": 60, "cohesive_energy_eV_per_atom": 3.66, "band_gap_eV": 1.15, "gap_is_direct": false, "least_direct_gap_eV": 1.4, "density_g_per_cm3": 4.92, "volume_Å3_per_atom": 12.05, "magnetic_order": "antiferromagnetic", "kind_of_order_is_decided_in_this_method": true, "net_moment_μB_per_formula_unit": 0.0, "formation_energy_with_spin_orbit_eV_per_atom": -1.188, "band_gap_with_spin_orbit_eV": 1.15, "dimensions_of_bonding": 3, "is_polar": false, "nearest_neighbours_Å": {"I–O": 1.89, "Fe–O": 2.03, "K–O": 2.77}, "neighbours": {"K": "12 O at 2.77 Å [KO₁₂ cuboctahedron]", "Fe": "6 O at 2.03 Å [FeO₆ octahedron]", "I": "6 O at 1.89 Å [IO₆ octahedron]", "O": "1 I at 1.89 Å, 1 Fe at 2.03 Å (I–O–Fe 180°) and 4 K at 2.77 Å"}, "shortest_distances_of_other_pairs_Å": {"K–Fe": 3.39, "K–K": 3.92}, "lowest_mixture_of_other_formulas": [{"formula": "KIO3", "space_group": "R3", "share_of_atoms": 0.5, "formation_energy_eV_per_atom": -0.994, "structure_is_from": "the Materials Project"}, {"formula": "K2FeO4", "space_group": "Pnma", "share_of_atoms": 0.35, "formation_energy_eV_per_atom": -1.563, "structure_is_from": "the Materials Project"}, {"formula": "FeO2", "space_group": "P4_2/mnm", "share_of_atoms": 0.15, "formation_energy_eV_per_atom": -1.422, "structure_is_from": "our own calculations"}], "energy_above_that_mixture_meV_per_atom": 60}, "structure": {"cell": {"a": 7.84}, "sites": [["K", "8c", 0.25, 0.25, 0.25], ["Fe", "4a", 0, 0, 0], ["I", "4b", 0.5, 0.5, 0.5], ["O", "24e", 0.2588, 0, 0]], "relaxed_in": "r²SCAN", "before_relaxation": {"source": "a calculated one from the Alexandria database", "space_group": "Fm-3m", "cell": {"a": 7.952}, "sites": [["K", "8c", 0.25, 0.25, 0.25], ["Fe", "4a", 0, 0, 0], ["I", "4b", 0.5, 0.5, 0.5], ["O", "24e", 0.2599, 0, 0]]}}, "notes_on_the_results": {"notes": ["Through its 6 O, Fe shares corners with 6 I. Through its 6 O, I shares corners with 6 Fe. That count leaves out K.", "The formation energy is relative to bcc K, ferromagnetic bcc Fe, solid I₂ and O₂ molecules.", "In its magnetic order, a distortion strains the crystal by up to 0.2%, which is averaged out in the structure that is given.", "Without a U, the gap in r²SCAN of a compound with moments on an open d shell can be several times too narrow."]}, "run_times": {"relaxation_and_ground_state": ["The learned potential PET-OMat, first guess at the structure, which DFT may not use (10 atoms): 13 s on 4 vCPUs (Intel Xeon).", "r²SCAN single point, 9 runs: from 4 s (10 atoms, 4×4×4 k-mesh, spin-polarised) to 25 s (20 atoms, 108 k-points, spin-polarised, light settings) on 4 vCPUs (Intel Xeon), summing to 1.7 min.", "r²SCAN relaxation (10 atoms, 6×6×6 k-mesh, spin-polarised, 5 steps): 11 s on 4 vCPUs (Intel Xeon).", "r²SCAN relaxation (20 atoms, 36 k-points, spin-polarised, 5 steps): 6 s on 16 vCPUs (Intel Xeon).", "r²SCAN single point with band energies, 2 runs (20 atoms, 150 k-points, spin-polarised): 9 s (bands at 27 k-points) and 12 s (bands at 45 k-points) on 16 vCPUs (Intel Xeon).", "r²SCAN single point with band energies (20 atoms, 36 k-points, bands at 11 k-points, spin-polarised): 32 s on 4 vCPUs (Intel Xeon).", "r²SCAN+SOC single point with band energies (20 atoms, 36 k-points, bands at 11 k-points): 29 s on 16 vCPUs (Intel Xeon).", "Together these used 25 vCPU-minutes."]}}